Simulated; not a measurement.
{"formula": "LaY2Co6", "space_group": "P6/mmm", "property": "Bader charges", "method": {"name": "r²SCAN, with Bader's analysis of the density", "program": "our DFT code", "known_error": "In our tests on over 100 crystals, our DFT code's and VASP's mean charges of an element differed by 0.01 e in the median, and by about 0.3 e at most, in perchlorates, where our DFT code's match a calculation with all the electrons."}, "notes": ["A Bader charge is not an oxidation state: in a salt it's usually smaller, and in an alloy it also counts how the atoms share the space.", "Our own script averages the atoms' charges, and gives any maximum of the density on a bond between two like atoms of a non-metal or metalloid to those atoms.", "Electrons between the atoms, as in an electride, count as an atom's unless the density has a maximum there.", "The remaining notes are on the crystal's structure and ground state.", "r²SCAN puts the magnetic metals Cr, Fe and Co too low in energy beside many of their compounds, so one that has been made can seem unstable, most of all where that element is among its competing phases.", "r²SCAN can give a metal moments that are too large, or that the real one lacks, and can choose the wrong order."], "values": {"mean_charges_e": {"La": 1.39, "Y": 1.69, "Co": -0.79}, "mean_basin_volumes_Å3": {"La": 21.1, "Y": 15.8, "Co": 18.7}}, "structure": {"cell": {"a": 6.781, "c": 4.138}, "sites": [["La", "1a", 0, 0, 0], ["Y", "2c", "1/3", "2/3", 0], ["Co", "6k", 0.336, 0, 0.5]], "relaxed_in": "r²SCAN", "starting_structure": "a calculated one from the Alexandria database"}, "ground_state": {"method": "r²SCAN", "program": "our DFT code", "energy_above_hull_meV_per_atom": 65, "magnetic_order": "antiferromagnetic"}, "run_times": {"this_property": ["Our DFT code, r²SCAN single point with Bader charges (18 atoms, 384 k-points, spin-polarised): 33 s on 16 vCPUs (AMD EPYC)."]}}